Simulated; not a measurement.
{"fragment": "CHCC", "formula": "C3H", "face": "CoSi(100)", "about": "Part of a network of reactions for the thermal atomic layer deposition of CoSi on itself. The slab was cut from the crystal at rev-vdW-DF2's lattice (a = 4.419 Å), and is 7.5 Å thick, with its lowest 50% of atoms held and Co and Si outermost. In rev-vdW-DF2 it had the lowest surface energy, by only 1 to 3%, of 29 endings of 6 low-index faces that aren't polar, each in its smallest cell, at chemical potentials midway between those of the film's equilibria with its two neighbouring solids. In rev-vdW-DF2's tests of this slab with Cl, CO and an adatom, a finer k-mesh than the energies' moved an energy of adsorption by up to 0.008 eV (0.5%), a wider cell (where the site was the same) by 0.005 eV (0.3%), and more held layers by 0.01 eV (0.7%), where the percentages are of those energies' mean size. The clean slab has no moment in rev-vdW-DF2, but r²SCAN+rVV10 has a magnetic state that is 20 meV an atom lower, which isn't used.", "method": "Plane-wave PAW DFT. rev-vdW-DF2 made the structures and vibrations, from starts that learned potentials proposed, and r²SCAN+rVV10, optB88-vdW and RPBE are single points on those structures. optB88-vdW is close kin to rev-vdW-DF2, so their agreement shows little, and RPBE has no dispersion, so it binds large fragments too weakly. A star marks what is adsorbed. Each fragment is alone in its cell on a clean face, where a film that grows is crowded and rough. Energies are electronic, with no zero-point energy unless they say so. The slab is Co48Si48, with its lowest 48 atoms held, in a cell of 1.17 nm² by 22.5 Å, with a dipole correction. Its k-mesh is 2×2 shifted for structures and 3×3 for energies, which are extrapolated from a Gaussian smearing of 0.2 eV. Each energy had a search for lower electronic states. rev-vdW-DF2's also tested for a magnet, and the other methods have spin only where it found one. Free molecules and solids were relaxed in rev-vdW-DF2 too, in cells and meshes of their own, and each method has one cutoff for them and the slab. Atoms count as bonded within 1.22 times the sum of their covalent radii plus 0.1 Å, and hollows of different stacking aren't told apart. Wavenumbers are with the slab held still, so by the reduced mass the stretch of a bond to one of its atoms is too low, by up to about half where that atom is much the lighter.", "search": "The learned potential PET-MAD relaxed 112 starts, which were made by docking it at random sites. It then tried 64 changes to the lowest. Another learned potential relaxed 144 more starts. DFT relaxed 5 of the proposed structures.", "known_errors": ["Against 9 binding energies of H, O and small molecules on Ru, Rh and Ir, derived from measurements, the mean absolute error was 0.33 eV (29% of the mean size) in rev-vdW-DF2, 0.49 (43%) in r²SCAN+rVV10, 0.33 (29%) in optB88-vdW and 0.29 (25%) in RPBE. In rev-vdW-DF2, all of them were too strong. RPBE's error is mostly that of NH₃ and two alkanes, which it binds too weakly or not at all. In rev-vdW-DF2, 7 differences between them of over 0.2 eV (0.61 on average) were 25% off, and 100% had the right sign. So rev-vdW-DF2 missed our pass mark (0.2 eV and 25%, with differences under 50% off and 85% right in sign). Trends between faces are barely tested. No measured case had a halogen, a precursor or a large ligand, or was on Mo or a compound.", "A random 75 early fragments were searched again, about three times as hard and from another seed. In rev-vdW-DF2 that found a state over 0.1 eV lower (3% of a mean formation energy) in 6 of them, by at most 0.8 eV. The larger ones among them had had about 50 to 65 starts on PET-MAD, where later ones have 112."], "formation_energy_eV": {"reaction": "3 CH4(g) → CHCC* + 5.5 H2(g)", "rev-vdW-DF2": 4.67, "r²SCAN+rVV10": 5.07, "optB88-vdW": 4.75, "RPBE": 5.7, "range": "1.03 eV, 20% of their mean size (0.40 eV without RPBE)", "signs": "agree"}, "in_rev-vdW-DF2": {"bonded": "C to 2 Co and 2 Si; C to 2 Co and 1 Si; C to 1 Co and 1 Si", "bonds_to_the_slab_Å": {"C1–Si(s)": [1.85, 2.02], "C1–Co(s)": [2.15, 2.18], "C2–Co(s)": [1.98, 2.05], "C2–Si(s)": [2.42], "C3–Si(s)": [1.89], "C3–Co(s)": [2.06]}, "own_bonds_Å": {"C1–C2": 1.4, "C2–C3": 1.4, "C3–H4": 1.09}, "bader_charge_e": -2.22, "bader_charges_e": {"C1": -1.26, "C2": -0.35, "C3": -0.69, "H4": 0.07}, "work_function_eV": {"clean": 4.79, "with_it": 4.65}, "d_band_centre_of_the_bonded_atoms_when_clean_eV": -1.15, "largest_move_of_a_slab_atom_Å": 0.38, "wavenumbers_cm-1": "273 295 368 390 476 522 590 738 920 1058 1489 3038", "poses_and_their_eV_above_it_on_the_structures_mesh": [["C to 2 Co and 2 Si; C to 2 Co and 1 Si; C to 1 Co and 1 Si", 0.0], ["C to 2 Co and 1 Si (×2); C to 1 Co and 1 Si", 0.26], ["C to 1 Co and 1 Si (×2); C to 1 Co", 0.31], ["C to 2 Co and 1 Si (×2); C to 1 Co and 1 Si", 0.34], ["C to 2 Co and 2 Si; C to 2 Co and 1 Si; C to 1 Co and 1 Si", 0.38]], "structure_Å": "C1 0.00 0.00 0.66; C2 -0.97 -0.96 0.95; C3 -1.97 -1.78 1.51; H4 -1.97 -2.18 2.52; Co(s) -1.55 -0.20 -0.86; Si(s) 0.61 -1.18 -0.86; Si(s) -0.04 1.78 0.18; Co(s) 2.02 0.40 0.01; Co(s) -0.94 -2.67 -0.04; Si(s) -3.28 -1.64 0.15"}, "run_times": ["a search for a fragment's poses with the learned potential PET-MAD (100 atoms): 437 s on 16 vCPUs (AMD EPYC).", "relaxations with a learned potential, and not DFT (100 atoms): 18 s on one shared H100.", "rev-vdW-DF2 relaxation of a slab, 6 runs (96 to 100 atoms): 26 to 77 s each on 16 vCPUs (AMD EPYC).", "rev-vdW-DF2 single point on a slab, with a search for lower electronic states, 3 runs (96 to 100 atoms): 20 to 572 s each on 16 vCPUs (AMD EPYC, Intel Xeon).", "r²SCAN+rVV10 single point on a slab, with a search for lower electronic states, 2 runs (96 to 100 atoms): 140 to 179 s each on 16 vCPUs (AMD EPYC).", "optB88-vdW single point on a slab, with a search for lower electronic states, 2 runs (96 to 100 atoms): 38 to 58 s each on 16 vCPUs (AMD EPYC).", "RPBE single point on a slab, with a search for lower electronic states, 2 runs (96 to 100 atoms): 33 to 44 s each on 16 vCPUs (AMD EPYC).", "rev-vdW-DF2 force constants of an adsorbate by finite differences in the DFT code (100 atoms): 567 s on 16 vCPUs (Intel Xeon)."]}